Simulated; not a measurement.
{"formula": "Sr8Al7", "space_group": "P2_13", "property": "phonon-limited electrical resistivity", "method": {"name": "An attempt at harmonic phonons and their coupling to each spin's electrons by linear response in PBEsol, without spin–orbit coupling", "program": "dft", "known_error": "It leaves out magnons and disorder of the spins, and in our tests it gave 0.24 to 0.79 times the measured resistivities of seven magnets that are ordered at 300 K, and Fe's current a polarisation of 21%, against 77% measured in a film (arXiv:2412.20531)."}, "notes": ["It's in PBEsol since we don't run r²SCAN's linear response on magnets."], "caution": "The crystal's structure or ground state is in some doubt; see the notes after the results.", "structure": {"cell": {"a": 12.759}, "sites": [["Sr", "4a", 0.065, 0.065, 0.065], ["Sr", "4a", 0.4366, 0.4366, 0.4366], ["Sr", "12b", 0.0467, 0.7719, 0.6877], ["Sr", "12b", 0.051, 0.7554, 0.1919], ["Al", "4a", 0.8193, 0.8193, 0.8193], ["Al", "12b", 0.0004, 0.3314, 0.0629], ["Al", "12b", 0.0052, 0.3263, 0.5583]], "relaxed_in": "r²SCAN", "starting_structure": "a calculated one from the Materials Project"}, "values": {"resistivity_300K_microohm_cm": null}, "ground_state": {"method": "r²SCAN", "program": "dft", "energy_above_hull_meV_per_atom": 0, "magnetic_order": "ferromagnetic", "kind_of_order_is_decided_in_this_method": false}, "notes_on_the_results": {"notes": ["No value is given. PBEsol loses its moments, so the response would be of another state than the ground state's. Either state may be the real one.", "The remaining notes are on the crystal's structure and ground state.", "The magnetic order is undecided, since a rougher run with opposed spins, which are slight within the atomic spheres, ended near or below parallel spins and wasn't followed up. DFT often gives a metal weak moments that the real one lacks, so this one's may not be real."]}, "run_times": {"this_property": ["PBEsol single point (60 atoms, 4 k-points, spin-polarised): 41 s on 4 vCPUs (Intel Xeon).", "PBEsol single point, 2 runs (60 atoms, 54 k-points): 20 s and 1.8 min (spin-polarised) on 16 vCPUs.", "PBEsol relaxation (60 atoms, 3×3×3 k-mesh, spin-polarised, 4 steps): 62 s on 16 vCPUs (Intel Xeon).", "Together these used 53 vCPU-minutes."]}}